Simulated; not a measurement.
{"formula": "LiSi", "space_group": "I4_1/a", "property": "Seebeck coefficient against doping and temperature", "of": {"carriers": "electrons"}, "method": {"name": "Boltzmann equation at a constant relaxation time, on r²SCAN's bands with spin–orbit coupling", "program": "The DFT code and BoltzTraP2 26.3.1", "known_error": "In our tests on six undoped semimetals at 300 K, it had the wrong sign in four, and missed the measured coefficients by 9 to 177 μV/K. In later tests with the DFT code on ScAs and WSi₂, whose bands overlap by over 1 eV, it had the right signs, and missed their small coefficients by up to 7 μV/K. In our tests on 18 doped crystals with gaps under 1 eV in r²SCAN, it missed 76 measured coefficients by 24 μV/K in the median, and nine in ten by under 100."}, "notes": ["BoltzTraP2 interpolated the bands from 403 k-points that symmetry leaves distinct, and misses further points near the edges by about 4 meV.", "Each mass is that of one parabolic band with as many electrons and the same conductivity or Seebeck coefficient. Those are of the electrons alone, and count the undoped crystal's own among them.", "The values without an axis are for grains of all orientations side by side.", "While one sign of carrier conducts, the coefficient depends on how the relaxation time changes with energy, and not on its length. The second set of values has scattering in proportion to the density of states, which in doped crystals missed measurements by more, nearly always falling short, and sometimes had the wrong sign.", "Doping only moves the Fermi level in the static crystal's bands, which is crude at 10²¹ per cm³. Phonon drag and polarons are left out, and whether the crystal can be so doped or so heated isn't calculated."], "caution": "Some of these results are doubtful; see the notes after them.", "structure": {"origin_choice": 2, "cell": {"a": 9.312, "c": 5.741}, "sites": [["Li", "16f", 0.0806, 0.1147, 0.446], ["Si", "16f", 0.1109, 0.0466, 0.9052]], "relaxed_in": "r²SCAN", "starting_structure": "a measured one from the Crystallography Open Database"}, "values": {"net_doping_per_cm3": [1e+18, 1e+19, 1e+20, 1e+21], "seebeck_coefficient_microvolt_per_K": {"300 K": [-84, -196, -120, -45], "600 K": [-43, -84, -189, -84], "900 K": [-28, -42, -144, -115]}, "seebeck_coefficient_with_scattering_by_density_of_states_microvolt_per_K": {"300 K": [47, -31, -50, -29], "600 K": [20, 10, -60, -49], "900 K": [15, 11, -30, -65]}, "seebeck_coefficient_by_axis_microvolt_per_K": {"a": {"300 K": [-108, -204, -117, -41], "600 K": [-63, -101, -185, -78], "900 K": [-43, -56, -148, -106]}, "c": {"300 K": [-15, -165, -132, -55], "600 K": [8, -37, -200, -100], "900 K": [6, -10, -136, -134]}}, "conductivity_over_relaxation_time_1e18_per_ohm_m_s": {"300 K": [0.73, 1.1, 7.9, 56], "600 K": [3.2, 3.3, 7.5, 54], "900 K": [7.9, 7.9, 9.9, 51]}, "conductivity_over_relaxation_time_by_axis_1e18_per_ohm_m_s": {"a": {"300 K": [0.81, 1.3, 9.2, 59], "600 K": [3.5, 3.6, 8.5, 56], "900 K": [8.2, 8.3, 11, 53]}, "c": {"300 K": [0.58, 0.76, 5.1, 49], "600 K": [2.7, 2.7, 5.5, 48], "900 K": [7.2, 7.2, 8.4, 48]}}, "undoped_seebeck_coefficient_microvolt_per_K": {"300 K": -60, "600 K": -38, "900 K": -26}, "undoped_seebeck_coefficient_with_scattering_by_density_of_states_microvolt_per_K": {"300 K": 54, "600 K": 22, "900 K": 16}, "undoped_seebeck_coefficient_by_axis_microvolt_per_K": {"a": {"300 K": -85, "600 K": -59, "900 K": -41}, "c": {"300 K": 8, "600 K": 13, "900 K": 8}}, "undoped_conductivity_over_relaxation_time_1e18_per_ohm_m_s": {"300 K": 0.71, "600 K": 3.2, "900 K": 7.8}, "undoped_conductivity_over_relaxation_time_by_axis_1e18_per_ohm_m_s": {"a": {"300 K": 0.78, "600 K": 3.5, "900 K": 8.2}, "c": {"300 K": 0.58, "600 K": 2.7, "900 K": 7.2}}, "undoped_carriers_of_each_sign_per_cm3": {"300 K": 4.1e+18, "600 K": 2.3e+19, "900 K": 6.4e+19}, "fermi_level_above_the_conduction_band_bottom_eV": {"300 K": [-0.03, -0.01, 0.08, 0.26], "600 K": [-0.05, -0.04, 0.04, 0.25], "900 K": [-0.06, -0.05, 0.0, 0.23]}, "conductivity_mass_in_electron_masses": {"300 K": [0.32, 0.32, 0.36, 0.5], "600 K": [0.39, 0.39, 0.41, 0.52], "900 K": [0.45, 0.45, 0.46, 0.55]}, "seebeck_mass_in_electron_masses": {"300 K": [0.83, 0.83, 0.98, 1.5], "600 K": [1.1, 1.1, 1.2, 1.5], "900 K": [1.3, 1.3, 1.3, 1.4]}, "highest_power_factor_over_relaxation_time_1e10_W_per_m_K2_s": {"300 K": 16, "600 K": 44, "900 K": 70}, "doping_at_that_power_factor_per_cm3": {"300 K": 4e+20, "600 K": 5e+20, "900 K": 7e+20}, "seebeck_coefficient_at_that_power_factor_microvolt_per_K": {"300 K": -75, "600 K": -121, "900 K": -132}, "with_a_coefficient_of_at_least_100_microvolt_per_K": {"highest_power_factor_over_relaxation_time_1e10_W_per_m_K2_s": {"300 K": 13}, "doping_at_that_power_factor_per_cm3": {"300 K": 2e+20}, "seebeck_coefficient_at_that_power_factor_microvolt_per_K": {"300 K": -101}}, "gap_of_these_bands_eV": 0.03}, "ground_state": {"method": "r²SCAN", "program": "dft", "energy_above_hull_meV_per_atom": 0, "magnetic_order": "none"}, "notes_on_the_results": {"notes": ["The undoped crystal's own electrons and holes change the coefficient by 10 μV/K or more up to 10¹⁹ per cm³ at 300 K, up to 10²⁰ at 600 K and up to 10²⁰ at 900 K, and the second set's often at heavier doping and lower temperature too. Those values hang on the gap, and on giving electrons and holes the same relaxation time. r²SCAN usually makes a gap too narrow. HSE06 gives these bands a gap of 0.23 eV.", "The bands have a gap of 0.03 eV, against a gap or overlap of under 0.05 eV without spin–orbit coupling. A narrow gap or an overlap can change much with the method, and these results with it.", "Within 0.3 eV of their bottom, the conduction bands have minima at a point near k = (0.22, 0.61, 0) (4 valleys), at a point near k = (1, 0, 0.17) (2 valleys, 0.15 eV higher) and at a point near k = (1, 0, 0.22) (2 valleys, 0.18 eV higher). Here k is in the reciprocal axes of the conventional cell. Valleys with a barrier of under 15 meV between them count as one.", "If the real crystal has a gap, even HSE06 may leave it too narrow or closed, since the structure was relaxed without one, which can move the bonds that set it.", "The undoped values hang on the gap, and the coefficient above all on the assumption that electrons and holes have the same relaxation time. At 300, 600 and 900 K the two sets disagree even in its sign, so the bands alone don't settle it.", "The highest power factor is sought among the dopings of 10¹⁷ to 10²¹ per cm³ that give the coefficient the carriers' own sign, and leave the Fermi level within 0.5 eV of the gap. At 300 K its coefficient is under 100 μV/K in size, so the carriers' own conduction of heat would leave a poor thermoelectric.", "The remaining notes are on the crystal's structure and ground state.", "The ground state's bands, in r²SCAN, touch or overlap only slightly, and that functional can close a real gap."]}, "run_times": {"this_property": ["r²SCAN+SOC single point with band energies, 3 runs (16 atoms, 96 k-points): from 9 s (bands at 28 k-points) to 27 s (bands at 260 k-points) on 16 vCPUs (AMD EPYC), summing to 57 s.", "BoltzTraP2, band interpolation and Boltzmann transport (16 atoms, 7 bands, 403 irreducible k-points): 3 s on 4 vCPUs (AMD EPYC).", "BoltzTraP2, band interpolation and search for valleys (16 atoms, 7 bands, 403 irreducible k-points): 3 s on 4 vCPUs (AMD EPYC).", "Together these used 16 vCPU-minutes."]}}